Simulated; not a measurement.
{"formula": "Gd5As2O10I", "space_group": "C2/m", "property": "Mössbauer parameters", "of": {"nucleus": "155Gd"}, "method": {"name": "r²SCAN", "program": "dft", "known_error": "In our tests its isomer shifts missed 17 measured ones by 0.02 mm/s on average, of a range of 0.7."}, "notes": ["The parameters are for atoms at rest. Velocities are for the γ ray of 86.5 keV. The coupling is eQVzz, for the ground level's tabulated quadrupole moment Q of +1270 mb (Stone, IAEA, INDC(NDS)-0833, 2021). A site's number counts its element's sites in the structure's order.", "The isomer shift is against a source in SmPd₃, from the density at the nucleus by a straight line that is fitted to the measured shifts of 17 sites. Thirteen of those sites are in closely related silicides, and none is in an oxide. In our tests on three metals, Vzz was 0.4 to 1.6 times the measured one.", "Spin–orbit coupling is left out, which can move the gradients at and beside Gd and I. In our tests it moved some heavy elements' by next to nothing, and Bi's in Bi₂Se₃ by over half.", "The gradients are those of the magnetic state, whose order, uneven filling of the orbitals or slight distortion can give a site a gradient or an asymmetry that the structure's symmetry forbids.", "Where the asymmetry is near 1, the signs and Vzz's axis say little.", "The remaining notes are on the crystal's structure and ground state.", "The gap in r²SCAN is typically 20 to 30% too narrow, by our tests.", "r²SCAN can choose the wrong magnetic order, or give one to a crystal that really has none."], "structure": {"cell": {"a": 12.246, "b": 5.639, "c": 9.038, "beta": 116.51}, "sites": [["Gd", "2a", 0, 0, 0], ["Gd", "4i", 0.256, 0, 0.8806], ["Gd", "4i", 0.4977, 0, 0.7126], ["As", "4i", 0.2204, 0, 0.3852], ["O", "4i", 0.365, 0, 0.3927], ["O", "8j", 0.1189, 0.2536, 0.9141], ["O", "8j", 0.1438, 0.236, 0.2399], ["I", "2c", 0, 0, 0.5]], "relaxed_in": "r²SCAN", "starting_structure": "a guess, made by putting other elements into another crystal's structure, and relaxing or resizing it with learned potentials"}, "values": {"sites": {"Gd1": {"isomer_shift_mm_per_s": 0.58, "quadrupole_coupling_mm_per_s": -3.87, "Vzz_1e21_V_per_m2": -8.8, "asymmetry": 0.48, "Vzz_axis": "at 37° to its shortest bond (to O)"}, "Gd2": {"isomer_shift_mm_per_s": 0.53, "quadrupole_coupling_mm_per_s": 7.03, "Vzz_1e21_V_per_m2": 16.0, "asymmetry": 0.17, "Vzz_axis": "at 41° to its shortest bond (to O)"}, "Gd3": {"isomer_shift_mm_per_s": 0.53, "quadrupole_coupling_mm_per_s": -4.58, "Vzz_1e21_V_per_m2": -10.4, "asymmetry": 0.88, "Vzz_axis": "at 56° to its shortest bond (to O)"}}, "mean_isomer_shift_mm_per_s": 0.54}, "ground_state": {"method": "r²SCAN", "program": "dft", "energy_above_hull_meV_per_atom": 0, "magnetic_order": "antiferromagnetic"}, "notes_on_the_results": {"notes": ["No hyperfine field is given, since in our tests at Eu and Gd its contact part was 3 to 8 times the whole measured field."]}, "run_times": {"this_property": ["r²SCAN single point with electric field gradients (36 atoms, 80 k-points, spin-polarised): 2.6 min on 16 vCPUs (Intel Xeon)."]}}